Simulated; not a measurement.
{"formula": "EuZrS3", "space_group": "Pnma", "property": "Mössbauer parameters", "of": {"nucleus": "151Eu"}, "method": {"name": "r²SCAN", "program": "dft", "known_error": "In our tests its isomer shifts missed 26 measured ones by 1.3 mm/s on average, of a range of 14."}, "notes": ["The parameters are for atoms at rest. Velocities are for the γ ray of 21.54 keV. The coupling is eQVzz, for the ground level's tabulated quadrupole moment Q of +903 mb (Stone, IAEA, INDC(NDS)-0833, 2021).", "The isomer shift is against EuF₃, from the density at the nucleus by a straight line that is fitted to the measured shifts of 26 sites. It spreads the shifts of Eu(II) about half as widely again as they are measured. For Eu(III) it has held only in oxides and a fluoride. Beside Cl and Br, r²SCAN left that ion partly divalent, and its shift 4 mm/s too low. We haven't compared this nucleus's calculated couplings with measured ones.", "Spin–orbit coupling is left out, which can move the gradients at and beside Eu. In our tests it moved some heavy elements' by next to nothing, and Bi's in Bi₂Se₃ by over half.", "The gradients are those of the magnetic state, whose order, uneven filling of the orbitals or slight distortion can give a site a gradient or an asymmetry that the structure's symmetry forbids.", "In a metal, Eu that is really trivalent or of intermediate valence can come out too nearly divalent, with a shift that is several mm/s too low.", "The remaining notes are on the crystal's structure and ground state.", "r²SCAN can make the volume of a compound of divalent Eu 5% too small.", "r²SCAN can choose the wrong magnetic order in a metal."], "caution": "The crystal's structure or ground state is in some doubt; see the notes after the results.", "values": {"sites": {"Eu": {"isomer_shift_mm_per_s": -11.2, "quadrupole_coupling_mm_per_s": -5.13, "Vzz_1e21_V_per_m2": -4.08, "asymmetry": 0.31, "Vzz_axis": "at 17° to its shortest bond (to S)"}}}, "structure": {"cell": {"a": 8.501, "b": 3.81, "c": 13.685}, "sites": [["Eu", "4c", 0.0638, 0.25, 0.1805], ["Zr", "4c", 0.3243, 0.25, 0.9463], ["S", "4c", 0.2024, 0.25, 0.7826], ["S", "4c", 0.341, 0.25, 0.5202], ["S", "4c", 0.4882, 0.25, 0.1081]], "relaxed_in": "r²SCAN", "starting_structure": "a measured one from the Crystallography Open Database"}, "ground_state": {"method": "r²SCAN", "program": "dft", "energy_above_hull_meV_per_atom": 0, "magnetic_order": "antiferromagnetic", "kind_of_order_is_decided_in_this_method": false}, "notes_on_the_results": {"notes": ["No hyperfine field is given, since in our tests at Eu and Gd its contact part was 3 to 8 times the whole measured field.", "The remaining notes are on the crystal's structure and ground state.", "The magnetic order is undecided, since the lowest states are too close to rank with confidence.", "r²SCAN puts europium's filled 4f states too high, which often closes a gap. In that functional the crystal's electrons nearly fill whole bands, so the real one may well be a semiconductor."]}, "run_times": {"this_property": ["r²SCAN single point with electric field gradients, 2 runs (20 atoms, spin-polarised): 1.7 min (198 k-points) and 5.1 min (468 k-points) on 16 vCPUs (AMD EPYC)."]}}